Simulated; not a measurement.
{"formula": "U6Co", "space_group": "I4/mcm", "property": "magnetic ground state among collinear orders", "method": {"name": "r²SCAN", "program": "dft", "known_error": "On compounds of Ce, Yb and the actinides in our tests, it told rightly whether a magnet has a net moment or is an antiferromagnet in 29 of 41, and gave moments to 30 of 43 that have no magnetic order."}, "notes": ["The moments are spins alone, and a site's is that within a sphere whose radius is about 0.4 of its atom's shortest bond.", "A label such as U1 counts that element's sites, in the structure's order.", "The values with spin–orbit coupling rest on a further run, with no atom moved and the spins started along c. All the others leave it out. A small change in an actinide's spin doesn't show that the coupling matters little.", "The polarisation is averaged over about 0.1 eV.", "Moments that are too large can reverse the polarisation's sign, as they do in iron.", "r²SCAN puts the magnetic metals Cr, Fe and Co too low in energy beside many of their compounds, so one that has been made can seem unstable, most of all where that element is among its competing phases.", "A partly filled 5f shell has several states in r²SCAN, and a calculation can end in one that is up to 0.1 eV per atom above the lowest, with another gap and another ranking of the magnetic orders. In our tests, r²SCAN's volumes for metals with moments on uranium ran from 4% too small to 7% too large.", "The moments on uranium are the spins alone, without the orbital moment, which opposes the spin and is usually as large or larger. The real moments on uranium, and their order, may be quite different, and in many such metals they vanish.", "In our tests r²SCAN made most magnetic metals' net moments too large, a few by over half. A weak moment can be several times too large, and even a large one may not be real.", "DFT can miss strong correlation in the 5f bands of uranium, so the real states at the Fermi level may be quite different."], "caution": "Some of these results are doubtful; see the notes after them.", "values": {"magnetic_order": "ferrimagnetic", "kind_of_order_is_decided_in_this_method": false, "net_moment_μB_per_formula_unit": 1.68, "magnetisation_T": 0.14, "site_moments_μB": {"U1": [1.04, -0.22], "U2": [0.81, -0.52], "Co": -0.11}, "spin_polarisation_at_fermi_level_percent": 10, "with_spin_orbit": {"sizes_of_spin_moments_μB": {"U": {"from": 0.11, "to": 0.84}}, "net_spin_moment_μB_per_formula_unit": 1.61}, "without_it_on_the_same_k_points": {"sizes_of_spin_moments_μB": {"U": {"from": 0.23, "to": 1.04}}, "net_spin_moment_μB_per_formula_unit": 1.64}, "list_of_orders": [{"order": "spins opposed in half of the U1–U2 pairs at 2.82 Å, none of the U2–U2 pairs at 3.00 Å, none of the U1–U1 pairs at 3.20 Å and half of the U1–U2 pairs at 3.23 Å", "energy_meV_per_magnetic_atom": -1.1}, {"order": "spins opposed in half of the U1–U2 pairs at 2.82 Å, none of the U2–U2 pairs at 3.00 Å, none of the U1–U1 pairs at 3.20 Å and half of the U1–U2 pairs at 3.23 Å (0.4 to 0.9 μB on U)", "energy_meV_per_magnetic_atom": -1.1}, {"order": "spins opposed in half of the U1–U2 pairs at 2.82 Å, none of the U2–U2 pairs at 3.00 Å, none of the U1–U1 pairs at 3.20 Å and half of the U1–U2 pairs at 3.23 Å (0.3 to 0.9 μB on U)", "energy_meV_per_magnetic_atom": -1.1}, {"order": "parallel spins (0.3 to 0.8 μB on U)", "energy_meV_per_magnetic_atom": 0}, {"order": "the ground state's order (spins opposed in none of the U1–U2 pairs at 2.82 Å, none of the U2–U2 pairs at 3.00 Å, all of the U1–U1 pairs at 3.20 Å and all of the U1–U2 pairs at 3.23 Å)", "energy_meV_per_magnetic_atom": 0.9}]}, "structure": {"cell": {"a": 10.193, "c": 5.189}, "sites": [["U", "8h", 0.0915, 0.5915, 0], ["U", "16k", 0.1072, 0.2151, 0], ["Co", "4a", 0, 0, 0.25]], "relaxed_in": "r²SCAN", "starting_structure": "a calculated one from the Materials Project"}, "ground_state": {"method": "r²SCAN", "program": "dft", "energy_above_hull_meV_per_atom": 40}, "notes_on_the_results": {"notes": ["By their coarse meshes of k-points, the list's energies can be several meV off.", "The magnetic order is undecided, since the lowest states are too close to rank with confidence. One of them has a net moment of 1.0 μB per formula unit, and the values are for another. Spins are parallel out to 3.02 Å, and opposed in all of the U1–U2 pairs at 3.26 Å and in all at 3.32 Å. That leaves out the U atoms with smaller moments.", "This is the lowest state found from 59 collinear starts. The list's distances and energies, per magnetic atom, are from rougher runs with fewer k-points, on the structure relaxed from parallel spins. With the two compared states relaxed and with the full k-points, this state lies 5.2 meV per magnetic atom below parallel spins. The order that is lowest in the list has no final run to set against this one, so the pattern of the opposed spins is in doubt. The list leaves out further states, from −0.1 up. The atoms that count as magnetic here are 5/6 of the U.", "In its magnetic order, a distortion strains the crystal by up to 1.5% and shifts atoms by up to 0.03 Å, which is averaged out in the structure that is given."]}}